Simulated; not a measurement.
{"formula": "MgZr3", "space_group": "P4/mmm", "property": "Bader charges", "method": {"name": "r²SCAN, with Bader's analysis of the density", "program": "our DFT code", "known_error": "In our tests on over 100 crystals, our DFT code's and VASP's mean charges of an element differed by 0.01 e in the median, and by about 0.3 e at most, in perchlorates, where our DFT code's match a calculation with all the electrons."}, "notes": ["Sites are numbered by element in the order of the structure's list, and are given only where an element's atoms differ by 0.05 e or more.", "A Bader charge is not an oxidation state: in a salt it's usually smaller, and in an alloy it also counts how the atoms share the space.", "Our own script averages the atoms' charges, and gives any maximum of the density on a bond between two like atoms of a non-metal or metalloid to those atoms.", "Electrons between the atoms, as in an electride, count as an atom's unless the density has a maximum there."], "values": {"mean_charges_e": {"Mg": 1.09, "Zr": -0.36}, "charges_of_unlike_sites_e": {"Zr1": 0.28, "Zr2": -0.69}, "mean_basin_volumes_Å3": {"Mg": 10.5, "Zr": 27.4}}, "structure": {"cell": {"a": 3.163, "c": 9.267}, "sites": [["Mg", "1a", 0, 0, 0], ["Zr", "1b", 0, 0, 0.5], ["Zr", "2h", 0.5, 0.5, 0.2573]], "relaxed_in": "r²SCAN", "starting_structure": "a calculated one from the Alexandria database"}, "ground_state": {"method": "r²SCAN", "program": "our DFT code", "energy_above_hull_meV_per_atom": 35, "magnetic_order": "none"}, "run_times": {"this_property": ["Our DFT code, r²SCAN single point with Bader charges (4 atoms, 2,250 k-points): 25 s on 4 vCPUs (AMD EPYC)."]}}